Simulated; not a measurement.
{"material": "amorphous La₅₁Si₄₉ oxide", "family": "silicate, aluminate and oxynitride glasses", "design": {"Al": 0, "Mg": 0, "Sr": 0, "La": 51, "Y": 0, "Sc": 0, "Ta": 0, "Ti": 0, "nitrogen": 0}, "nominal_atomic_percent": {"La": 18.58, "Si": 17.85, "O": 63.57}, "method": "A learned potential (a NEP fitted to r²SCAN) cooled 16 melts of about 398 atoms from 3690 K at 7 K/ps in LAMMPS. Anions were kept from pairing in the melts, and any percentage of N in the name is of the anions. The densities and neighbours are the potential's, at 300 K, over the 16 that stayed amorphous. The mean coordination counts the anions around a cation, which lie within 3.2 Å of La and 2.1 Å of Si. The neighbours are counted in the same way. The rest are means over small cells, which the potential quenched faster. r²SCAN in the DFT code relaxed the atoms without spin, in a cell whose volume the potential had set, and HSE06 was run on the result. A gap lies between a cell's highest filled and lowest empty levels at Γ, so tail and defect states count. The formation energy is from the elements' crystals and O₂ and N₂ molecules, with no correction. The quench is many orders of magnitude faster than any real melt's, and the glass has no hydrogen or pores, so a deposited film may be denser or lighter. This composition may crystallise or unmix when it is really melted.", "check_against_measurements": {"summary": "This method's density was compared with 56 measurements on bulk silicate, aluminate and oxynitride glasses, of which 23 were new after the potential's last refit. It was 4% low on average and 11% low at worst, in the only glass with Ta, and a change between two glasses was off by 3.7% (root mean square). Only one glass had Ti, and every one with nitrogen also had Mg, Sr, Sc, Y or La. The number density is the same quantity over the known mean mass, so it has the same errors. No deposited film was compared, and nor was any gap, formation energy or coordination number.", "properties": {"density": {"bar": "met", "least_change_taken_as_resolved": "8%"}, "number density": {"bar": "met", "least_change_taken_as_resolved": "8%"}}}, "density_g_per_cm3": {"mean": 4.608, "standard_error": 0.007}, "atoms_per_nm3": {"mean": 67.69, "standard_error": 0.094}, "mean_coordination": {"mean": 5.71, "standard_error": 0.012}, "formation_energy_ev_per_atom": {"mean": -3.369, "standard_error": 0.008}, "r2scan_gap_ev": {"mean": 4.48, "standard_error": 0.092}, "hse06_gap_ev": {"mean": 5.712, "standard_error": 0.106}, "each_glass_density_g_per_cm3": [4.591, 4.626, 4.613, 4.621, 4.574, 4.613, 4.611, 4.647, 4.6, 4.578, 4.634, 4.555, 4.618, 4.62, 4.649, 4.581], "neighbours": {"La": {"O": {"number": 7.351, "distance_angstrom": 2.573}}, "Si": {"O": {"number": 4.0, "distance_angstrom": 1.636}}}, "small_cells": {"asked": 6, "relaxed": 6, "with_hse06": 6, "whose_relaxation_ended_early": 0, "with_crystalline_order": 0}, "run_times": ["a learned potential's quench at 7 K/ps in LAMMPS, 4 melts to a run, 4 runs (398 atoms): 3,168 to 4,231 s each on 4 vCPUs (AMD EPYC).", "a learned potential's quench of 6 small cells in LAMMPS (77 atoms): 256 s on 4 vCPUs (AMD EPYC).", "r²SCAN relaxation, 6 runs (77 to 82 atoms): 21 to 75 s each on 16 vCPUs (AMD EPYC).", "r²SCAN single point, 6 runs (77 to 82 atoms): 5 to 14 s each on 16 vCPUs (AMD EPYC).", "HSE06 single point, 6 runs (77 to 82 atoms): 13 to 25 s each on 16 vCPUs (AMD EPYC)."]}